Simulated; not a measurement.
{"material": "amorphous SiO₂/largely crystalline HfO₂ with an oxide layer of Tc", "family": "dipole layers between amorphous silica and largely crystalline hafnia", "design": {"dopant": "Tc", "codopant": null, "share": 50}, "added_cations_1e14_per_cm2": {"Tc": 7.26}, "method": "Learned potentials made this structure. NEP89 quenched the two films, and PET-MAD relaxed them, and then, with every mass set to 25 u, melted the middle of the stack at 5000 K, held it at 3200 K for 4.5 ps, cooled it to 1400 K in 9 ps and then to 100 K, and relaxed it. r²SCAN at 500 eV (PAW, Γ point, dipole correction) then relaxed it for up to 12 steps, towards 0.12 eV/Å. Atoms tagged 0 stayed where the potentials put them, and those tagged 2 moved as one body. The undoped stacks' and crystalline oxides' values were calculated beforehand in the DFT code, with the same PAW files. A threshold shift is the vacuum step of a blank, which is the same stack with a layer of HfO₂, less this stack's. In trials with Tc alone, no chain of bonds joined the silica to the hafnia in 8 of 11 cells. The shift of such a cell is that of two separate faces with the oxide between them, and not of a bonded gate stack.", "check_against_measurements": "This method missed its check: for six elements, differences between mean shifts were 0.32 V off, where 0.25 was allowed and predicting no change gives 0.44. That supports a large change's direction, and not its size. The other quantities are unchecked. No measured shift was compared for Tc.", "limits": "There is no silicon channel, gate metal or fixed charge, and the layer was put at the interface by hand. The potentials have no explicit long-range electrostatics. PET-MAD's energies favour large dipoles more than r²SCAN's do, so it probably exaggerates differences between layers. The slab's free faces can set its gap. The melt's height is fixed by an assumed volume for each oxide, which the added thickness mostly repeats.", "note": "This is one small glass. Its step scatters from glass to glass by 0.6 to 1.2 V, depending on the layer, so only the mean of many is a prediction. A state's shares are as the DFT code divides it among the atoms, and another division would give other shares.", "zero_of_the_shifts": "The blank only adds HfO₂ to HfO₂, which should shift nothing, yet its vacuum step lies 0.26 ± 0.05 V from that of the stack with no layer, for an unknown cause. So the zero of these shifts is unsure by about that much, and those from the blank were mostly more negative than the measured ones.", "left_out_of_the_mean_because": "the gap was under 0.2 eV", "r2SCAN": {"vacuum_step_hafnia_less_silica_eV": 0.477, "slab_gap_eV": 0.025, "highest_filled_state_shares": {"O": 0.95, "Si": 0.0, "Hf": 0.05, "Tc": 0.0}, "lowest_empty_state_shares": {"O": 0.46, "Si": 0.02, "Hf": 0.0, "Tc": 0.52}, "threshold_shift_V": -1.568, "largest_force_left_eV_per_angstrom": 0.277, "dopants": {"Tc": {"effective_coordination_number": 3.85, "oxygen_bond_angstrom": 1.719, "share_of_its_oxygens_on_Si": 0.12, "share_of_its_oxygens_on_Hf": 0.36}}, "Si_O_Si_bridges": 46, "oxygens_on_one_Si": 4, "O_O_bonds": 0}, "structure_from_the_learned_potentials": {"cell_angstrom": [10.5, 10.5, 33.0], "elements": "O O O Si O O Si Si O O O O O O Si O O Si Si O O O Si O O Si Si Si Si O O O Si Si O O O O O O O O O Si O Si O O O O O O Si Si Si O Si O Si O Si O O Si O Si Si O O O O O O O Hf Hf O O O Hf O O O Hf O Hf Hf O O O O Hf O Hf O O Hf O Hf O Hf O O Hf O Hf O O O O O O Hf O O O O Hf Hf Hf O O O O O Hf O Hf O O O Hf Hf Hf O O Hf O Hf O O O O O O O O Tc O O Tc O O Tc O O O O O O O O O Tc O Tc O O O Tc O O Tc O O O O Tc O O", "tags": "010101000100110001111001111100000010100001110011001100111000000011110011212111122111122221111111211112222122122221112211222111121211211221221121111111111111111111111111111111111111", "positions_angstrom": [[1.491, 1.993, 9.089], [2.173, 4.531, 10.348], [9.067, 2.102, 5.583], [4.975, 9.423, 12.01], [9.126, 8.83, 7.741], [2.534, 7.556, 15.304], [10.117, 4.784, 8.465], [3.852, 3.66, 6.752], [1.049, 8.034, 7.808], [4.675, 8.758, 10.566], [8.272, 7.332, 5.74], [5.706, 0.946, 8.31], [7.058, 2.038, 10.166], [0.359, 10.078, 9.465], [5.2, 6.271, 7.367], [8.322, 10.027, 5.546], [3.523, 3.583, 8.312], [0.5, 1.092, 10.041], [1.12, 2.327, 12.782], [0.42, 3.751, 12.336], [9.078, 8.606, 11.927], [2.605, 4.09, 5.84], [10.39, 8.672, 8.743], [0.969, 1.178, 11.619], [9.039, 5.942, 11.969], [8.336, 1.996, 11.162], [7.918, 9.717, 11.566], [9.628, 4.456, 11.616], [1.323, 4.971, 6.214], [8.034, 4.657, 5.937], [4.728, 7.453, 6.361], [4.507, 6.543, 8.814], [7.152, 0.854, 9.061], [3.943, 8.838, 6.657], [2.602, 7.238, 10.242], [4.949, 4.838, 6.662], [10.011, 4.622, 10.043], [9.481, 3.463, 7.761], [6.614, 1.457, 5.864], [8.233, 0.871, 7.842], [0.058, 4.29, 5.475], [7.548, 10.01, 9.977], [2.736, 2.453, 12.947], [3.858, 7.883, 9.467], [1.112, 4.947, 7.842], [1.286, 8.006, 6.195], [9.56, 1.809, 10.113], [3.626, 2.313, 10.507], [4.82, 10.1, 6.23], [6.773, 6.34, 7.628], [8.417, 3.416, 11.906], [10.06, 7.568, 9.876], [9.26, 3.594, 6.144], [5.319, 1.043, 6.72], [2.625, 3.147, 9.548], [4.542, 0.498, 12.149], [4.0, 2.016, 12.03], [9.29, 6.03, 7.825], [9.034, 8.709, 6.116], [0.013, 8.662, 5.467], [8.076, 6.075, 6.744], [2.578, 8.879, 5.806], [1.52, 6.485, 5.718], [8.101, 0.973, 6.219], [6.554, 9.256, 12.3], [2.19, 5.97, 11.149], [9.885, 7.248, 11.447], [4.309, 9.564, 15.902], [3.565, 8.89, 8.236], [4.25, 2.17, 6.324], [5.139, 3.121, 12.491], [8.332, 0.699, 12.146], [6.842, 5.351, 26.827], [1.263, 0.315, 19.848], [4.13, 5.588, 26.927], [1.248, 6.712, 20.455], [6.644, 3.114, 16.086], [2.498, 3.905, 23.558], [3.29, 5.654, 12.345], [4.246, 1.686, 26.966], [8.154, 0.237, 26.969], [3.05, 6.233, 21.307], [6.958, 4.217, 23.595], [8.204, 8.622, 20.736], [0.585, 8.399, 21.529], [6.911, 7.279, 26.14], [1.348, 3.544, 25.357], [5.208, 7.301, 27.36], [10.428, 3.468, 26.946], [3.356, 9.072, 21.552], [9.709, 3.071, 20.068], [1.613, 10.147, 21.676], [6.014, 0.114, 23.528], [0.925, 2.266, 19.689], [8.376, 1.246, 24.573], [9.413, 3.38, 15.746], [9.504, 9.059, 26.762], [2.62, 6.783, 24.134], [3.801, 5.735, 23.169], [4.976, 7.382, 22.658], [9.702, 8.743, 23.394], [7.97, 8.037, 27.533], [8.257, 6.161, 24.996], [9.12, 5.088, 26.52], [5.637, 1.935, 25.533], [3.017, 2.545, 22.138], [2.66, 2.095, 25.884], [4.84, 5.375, 25.112], [8.767, 7.04, 19.714], [2.276, 5.001, 26.364], [2.925, 10.477, 27.126], [8.429, 8.992, 25.051], [6.332, 3.857, 25.378], [4.844, 3.724, 22.341], [3.273, 9.472, 24.831], [9.522, 7.947, 16.957], [10.203, 6.748, 27.006], [4.119, 8.915, 26.596], [4.57, 7.717, 20.617], [4.534, 9.446, 23.274], [4.577, 3.636, 27.441], [5.438, 10.496, 27.086], [7.965, 3.275, 26.425], [9.003, 10.188, 21.998], [8.42, 7.501, 22.426], [9.246, 5.547, 23.197], [6.07, 3.358, 20.109], [9.331, 1.78, 26.303], [4.992, 6.456, 16.757], [0.152, 0.331, 26.914], [0.972, 1.763, 21.906], [9.614, 1.62, 22.933], [6.774, 0.095, 25.46], [9.303, 5.071, 19.721], [0.62, 10.237, 23.552], [2.823, 7.329, 26.822], [1.633, 0.199, 25.393], [3.129, 0.68, 22.932], [1.24, 6.806, 25.615], [5.744, 8.75, 25.193], [0.323, 1.849, 24.778], [10.454, 4.984, 24.954], [0.782, 8.775, 25.729], [4.298, 1.177, 20.631], [0.999, 8.17, 18.884], [9.053, 9.716, 19.091], [0.449, 10.223, 17.032], [4.431, 0.43, 19.059], [6.033, 5.707, 11.704], [0.539, 1.992, 14.265], [6.611, 3.558, 21.689], [7.456, 2.115, 21.984], [4.144, 9.184, 19.075], [10.26, 9.026, 18.004], [4.051, 4.176, 17.946], [2.749, 2.197, 15.741], [9.516, 3.535, 23.043], [4.179, 8.578, 13.145], [3.065, 6.73, 18.787], [5.54, 6.095, 19.525], [2.47, 3.233, 20.387], [8.141, 4.473, 18.07], [5.969, 0.712, 18.456], [8.128, 3.153, 16.882], [10.39, 5.66, 21.5], [1.208, 2.814, 15.847], [5.304, 5.292, 14.314], [2.092, 10.104, 14.392], [0.052, 7.055, 23.856], [4.409, 5.798, 18.186], [1.425, 4.446, 15.585], [8.398, 1.685, 17.649], [4.954, 4.955, 12.73], [7.762, 4.876, 21.369], [0.785, 2.538, 17.526], [0.872, 6.616, 11.878], [0.584, 5.433, 19.065], [3.267, 8.952, 14.735], [6.261, 8.731, 20.691], [3.314, 1.19, 18.054]]}, "structure_after_r2SCAN": {"cell_angstrom": [10.5, 10.5, 33.0], "elements": "O O O Si O O Si Si O O O O O O Si O O Si Si O O O Si O O Si Si Si Si O O O Si Si O O O O O O O O O Si O Si O O O O O O Si Si Si O Si O Si O Si O O Si O Si Si O O O O O O O Hf Hf O O O Hf O O O Hf O Hf Hf O O O O Hf O Hf O O Hf O Hf O Hf O O Hf O Hf O O O O O O Hf O O O O Hf Hf Hf O O O O O Hf O Hf O O O Hf Hf Hf O O Hf O Hf O O O O O O O O Tc O O Tc O O Tc O O O O O O O O O Tc O Tc O O O Tc O O Tc O O O O Tc O O", "tags": "010101000100110001111001111100000010100001110011001100111000000011110011212111122111122221111111211112222122122221112211222111121211211221221121111111111111111111111111111111111111", "positions_angstrom": [[1.491, 1.993, 9.089], [2.162, 4.547, 10.32], [9.067, 2.102, 5.583], [4.956, 9.422, 12.024], [9.126, 8.83, 7.741], [2.157, 7.186, 14.754], [10.117, 4.784, 8.465], [3.852, 3.66, 6.752], [1.049, 8.034, 7.808], [4.671, 8.76, 10.566], [8.272, 7.332, 5.74], [5.706, 0.946, 8.31], [7.066, 2.046, 10.153], [0.357, 10.084, 9.428], [5.2, 6.271, 7.367], [8.322, 10.027, 5.546], [3.523, 3.583, 8.312], [0.494, 1.089, 10.025], [1.072, 2.263, 12.772], [0.437, 3.719, 12.296], [9.074, 8.607, 11.913], [2.605, 4.09, 5.84], [10.39, 8.672, 8.743], [0.985, 1.14, 11.575], [9.066, 5.938, 11.966], [8.338, 1.996, 11.162], [7.908, 9.717, 11.571], [9.64, 4.446, 11.617], [1.323, 4.971, 6.214], [8.034, 4.657, 5.937], [4.728, 7.453, 6.361], [4.507, 6.543, 8.814], [7.152, 0.854, 9.061], [3.943, 8.838, 6.657], [2.596, 7.244, 10.229], [4.949, 4.838, 6.662], [10.008, 4.625, 10.037], [9.481, 3.463, 7.761], [6.614, 1.457, 5.864], [8.233, 0.871, 7.842], [0.058, 4.29, 5.475], [7.543, 10.012, 9.972], [2.683, 2.388, 12.991], [3.859, 7.886, 9.472], [1.112, 4.947, 7.842], [1.286, 8.006, 6.195], [9.558, 1.808, 10.105], [3.606, 2.342, 10.543], [4.82, 10.1, 6.23], [6.773, 6.34, 7.628], [8.419, 3.418, 11.896], [10.072, 7.575, 9.882], [9.26, 3.594, 6.144], [5.319, 1.043, 6.72], [2.619, 3.15, 9.554], [4.508, 0.489, 12.143], [3.955, 2.005, 12.072], [9.29, 6.03, 7.825], [9.034, 8.709, 6.116], [0.013, 8.662, 5.467], [8.076, 6.075, 6.744], [2.578, 8.879, 5.806], [1.52, 6.485, 5.718], [8.101, 0.973, 6.219], [6.538, 9.26, 12.29], [2.2, 5.971, 11.14], [9.898, 7.252, 11.458], [3.523, 9.264, 15.894], [3.565, 8.89, 8.236], [4.25, 2.17, 6.324], [5.099, 3.117, 12.535], [8.317, 0.699, 12.136], [6.112, 4.528, 26.677], [0.591, -0.513, 19.705], [3.4, 4.766, 26.777], [0.529, 5.914, 20.316], [6.412, 2.907, 15.32], [1.756, 3.097, 23.422], [3.355, 5.65, 12.294], [3.516, 0.863, 26.816], [7.424, -0.586, 26.819], [2.333, 5.422, 21.142], [6.312, 3.429, 23.456], [7.483, 7.814, 20.584], [-0.131, 7.575, 21.408], [6.181, 6.456, 25.991], [0.617, 2.722, 25.208], [4.478, 6.478, 27.21], [9.697, 2.646, 26.796], [2.635, 8.296, 21.393], [9.022, 2.266, 19.793], [0.875, 9.331, 21.543], [5.25, -0.686, 23.393], [0.271, 1.444, 19.601], [7.636, 0.428, 24.424], [9.188, 3.063, 15.642], [8.774, 8.236, 26.612], [1.864, 5.945, 23.964], [3.066, 4.91, 23.005], [4.231, 6.568, 22.503], [8.968, 7.902, 23.256], [7.24, 7.214, 27.384], [7.527, 5.338, 24.846], [8.39, 4.265, 26.371], [4.907, 1.112, 25.384], [2.338, 1.718, 22.053], [1.93, 1.272, 25.735], [4.11, 4.553, 24.962], [8.08, 6.237, 19.552], [1.545, 4.178, 26.214], [2.194, 9.655, 26.976], [7.699, 8.169, 24.902], [5.602, 3.034, 25.229], [4.131, 2.918, 22.317], [2.52, 8.608, 24.69], [8.773, 7.162, 16.754], [9.473, 5.925, 26.857], [3.389, 8.092, 26.446], [3.844, 6.963, 20.478], [3.795, 8.628, 23.151], [3.847, 2.813, 27.291], [4.708, 9.673, 26.937], [7.235, 2.453, 26.275], [8.282, 9.355, 21.834], [7.697, 6.679, 22.258], [8.482, 4.683, 23.028], [5.263, 2.667, 20.027], [8.601, 0.957, 26.153], [4.273, 5.846, 16.524], [-0.578, -0.492, 26.764], [0.232, 0.934, 21.741], [8.88, 0.757, 22.8], [6.044, -0.727, 25.311], [8.615, 4.251, 19.558], [-0.157, 9.429, 23.41], [2.093, 6.506, 26.672], [0.903, -0.624, 25.243], [2.343, -0.146, 22.864], [0.509, 5.983, 25.465], [5.014, 7.927, 25.043], [-0.414, 1.032, 24.63], [9.7, 4.136, 24.792], [0.051, 7.952, 25.58], [3.676, 0.404, 20.656], [0.232, 7.371, 18.738], [8.302, 8.922, 18.907], [-0.268, 9.421, 16.891], [3.824, -0.225, 19.031], [6.002, 5.531, 11.318], [0.334, 1.846, 14.129], [5.901, 2.778, 21.575], [6.743, 1.32, 21.796], [3.554, 8.537, 18.956], [9.51, 8.222, 17.831], [3.419, 3.54, 17.749], [2.348, 1.717, 15.781], [8.822, 2.689, 22.841], [4.167, 8.552, 13.144], [2.429, 6.082, 18.667], [4.916, 5.441, 19.271], [1.8, 2.42, 20.314], [7.464, 3.758, 17.805], [5.358, 0.114, 18.439], [7.676, 2.692, 16.423], [9.671, 4.837, 21.338], [0.844, 2.426, 15.894], [5.595, 5.485, 14.036], [1.701, 9.753, 13.904], [-0.699, 6.205, 23.707], [3.753, 5.168, 17.977], [1.169, 4.061, 15.936], [7.721, 1.09, 16.912], [5.049, 4.96, 12.564], [7.096, 4.069, 21.226], [0.243, 1.85, 17.42], [0.894, 6.629, 11.877], [-0.111, 4.657, 18.9], [2.86, 8.676, 14.479], [5.555, 7.925, 20.576], [2.673, 0.58, 18.098]]}, "run_times": ["melt and quench of 2 cells with the learned potential PET-MAD, 64 runs (180 atoms): 2,883 to 8,793 s each on 4 vCPUs (AMD EPYC, Intel Xeon).", "r²SCAN relaxation, 114 runs (180 atoms): 167 to 1,161 s each on 16 vCPUs (AMD EPYC, Intel Xeon).", "HSE06 single point, 4 runs (180 atoms): 916 to 1,909 s each on 16 vCPUs (AMD EPYC, Intel Xeon).", "r²SCAN relaxation (180 atoms): 895 s on 16 vCPUs (AMD EPYC)."]}